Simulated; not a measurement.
{"formula": "Th2Ta2O9", "space_group": "C222_1", "property": "Bader charges", "method": {"name": "r²SCAN, with Bader's analysis of the density", "program": "our DFT code", "known_error": "In our tests on over 100 crystals, our DFT code's and VASP's mean charges of an element differed by 0.01 e in the median, and by about 0.3 e at most, in perchlorates, where our DFT code's match a calculation with all the electrons."}, "notes": ["Sites are numbered by element in the order of the structure's list, and are given only where an element's atoms differ by 0.05 e or more.", "A Bader charge is not an oxidation state: in a salt it's usually smaller, and in an alloy it also counts how the atoms share the space.", "Our own script averages the atoms' charges, and gives any maximum of the density on a bond between two like atoms of a non-metal or metalloid to those atoms.", "The values leave out spin–orbit coupling.", "The remaining notes are on the crystal's structure and ground state.", "In a wide-gap oxide of Ti, V, Nb, Ta, Mo or W, the gap in r²SCAN is typically 0 to 15% below the measured edge of absorption, by our tests.", "With spin–orbit coupling a gap in r²SCAN is usually too narrow, so it needn't be nearer the real one than the gap without."], "caution": "The crystal's structure or ground state is in some doubt; see the notes after the results.", "structure": {"cell": {"a": 11.643, "b": 15.533, "c": 7.42}, "sites": [["Th", "4b", 0, 0.2058, 0.25], ["Th", "4b", 0, 0.759, 0.25], ["Th", "8c", 0.2378, 0.372, 0.4858], ["Ta", "4a", 0.9919, 0, 0], ["Ta", "4b", 0, 0.5061, 0.25], ["Ta", "8c", 0.2274, 0.3734, -0.0022], ["O", "4a", 0.1749, 0, 0], ["O", "4a", 0.4312, 0, 0], ["O", "4a", 0.8182, 0, 0], ["O", "4b", 0, 0.0291, 0.25], ["O", "8c", 0.0232, 0.124, 0.9657], ["O", "8c", 0.0807, 0.2906, 0.4768], ["O", "8c", 0.1075, 0.3991, 0.7989], ["O", "8c", 0.1208, 0.425, 0.1773], ["O", "8c", 0.1544, 0.2624, 0.0002], ["O", "8c", 0.1827, 0.148, 0.2833], ["O", "8c", 0.1832, 0.1615, 0.7004]], "relaxed_in": "r²SCAN", "starting_structure": "a measured one from the Crystallography Open Database"}, "values": {"mean_charges_e": {"Th": 2.83, "Ta": 3.04, "O": -1.31}, "charges_of_unlike_sites_e": {"O1": -1.32, "O2": -1.33, "O3": -1.33, "O4": -1.25, "O5": -1.31, "O6": -1.34, "O7": -1.32, "O8": -1.29, "O9": -1.3, "O10": -1.3, "O11": -1.28}, "mean_basin_volumes_Å3": {"Th": 17.0, "Ta": 9.1, "O": 12.8}}, "ground_state": {"method": "r²SCAN", "program": "our DFT code", "energy_above_hull_meV_per_atom": 26, "magnetic_order": "none"}, "notes_on_the_results": {"notes": ["The remaining notes are on the crystal's structure and ground state.", "The ground state's band edges weren't searched for again with spin–orbit coupling, so its gap with that may be too wide."]}, "run_times": {"this_property": ["Our DFT code, r²SCAN single point with Bader charges (52 atoms, 75 k-points): 67 s on 16 vCPUs (AMD EPYC)."]}}